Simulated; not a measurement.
{"formula": "FeRh3Ga2", "space_group": "P-3m1", "property": "electric field gradients and quadrupole couplings", "method": {"name": "r²SCAN", "program": "dft", "known_error": "In our tests on 74 crystals, none a known magnet or with a U, 83 quadrupole couplings lay typically 10% from the measured ones, but small ones can be far off, and in four salts with nearly degenerate d orbitals Fe's Mössbauer splittings were mostly 1.6 to 3 times too large."}, "notes": ["The gradients are for atoms at rest. Vzz is the tensor's principal value of largest size. A coupling is the size of eQVzz/h, for the isotope's tabulated quadrupole moment Q (Stone, IAEA, INDC(NDS)-0833, 2021). A site's number counts its element's sites in the structure's order.", "The gradients are those of the magnetic state, whose order, uneven filling of the orbitals or slight distortion can give a site a gradient or an asymmetry that the structure's symmetry forbids. Where it makes a site's atoms differ, the largest is given. An NQR line leaves out the hyperfine field of that order, which would split it.", "The remaining notes are on the crystal's structure and ground state.", "r²SCAN puts the magnetic metals Cr, Fe and Co too low in energy beside many of their compounds, so one that has been made can seem unstable, most of all where that element is among its competing phases.", "r²SCAN can give a metal moments that are too large, or that the real one lacks, and can choose the wrong order."], "caution": "Some of these results are doubtful; see the notes after them.", "structure": {"cell": {"a": 4.235, "c": 5.191}, "sites": [["Fe", "1a", 0, 0, 0], ["Rh", "1b", 0, 0, 0.5], ["Rh", "2d", "1/3", "2/3", 0.1692], ["Ga", "2d", "1/3", "2/3", 0.6759]], "relaxed_in": "r²SCAN", "starting_structure": "a guess, made by putting other elements into another crystal's structure, and relaxing or resizing it with learned potentials"}, "values": {"sites": {"Fe": {"Vzz_1e21_V_per_m2": -1.92, "asymmetry": 0.0}, "Rh1": {"Vzz_1e21_V_per_m2": -1.35, "asymmetry": 0.0}, "Rh2": {"Vzz_1e21_V_per_m2": 0.37, "asymmetry": 0.0}, "Ga": {"Vzz_1e21_V_per_m2": 0.53, "asymmetry": 0.0, "Vzz_axis": "along c (towards a neighbouring Rh)", "isotope": "69Ga", "quadrupole_coupling_size_MHz": 2.19, "highest_NQR_line_MHz": 1.1}}}, "ground_state": {"method": "r²SCAN", "program": "dft", "energy_above_hull_meV_per_atom": 1, "magnetic_order": "ferromagnetic"}, "notes_on_the_results": {"notes": ["By Löwdin's projections, Ga's p orbital along the axis of Vzz holds 0.78 electrons, and the two across it 0.79 each on average. These counts move charge from anions to cations, so they compare only between sites with like neighbours, and to about 0.03 electron. In our tests an imbalance of under 0.2 electron followed the gradient poorly.", "At Fe, Rh1 and Rh2, a coarser mesh of k-points may change the gradient by up to a quarter, or by 0.04 × 10²¹ V/m² where it is small."]}, "run_times": {"this_property": ["r²SCAN single point with electric field gradients, 2 runs (6 atoms, spin-polarised): 28 s (2,304 k-points) and 62 s (5,808 k-points) on 16 vCPUs (AMD EPYC).", "r²SCAN single point (6 atoms, 1,152 k-points, spin-polarised): 66 s on 4 vCPUs (AMD EPYC).", "Together these used 28 vCPU-minutes."]}}